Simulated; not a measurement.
{"formula": "CsNa3I4", "space_group": "Cmmm", "property": "relaxed structure and formation energy", "method": {"name": "r²SCAN+rVV10", "program": "our DFT code"}, "notes": ["A learned potential took the relaxation's first steps, and DFT finished it. No distortion of lower symmetry was looked for, except any that an order of spins or orbitals brings, so the crystal may be unstable against one.", "The values with spin–orbit coupling rest on a further run, with no atom moved. All the others leave it out. In our tests on six compounds, our DFT code and VASP differed by 0.01 eV per atom on average in the coupling's effect on the formation energy.", "The hull is built from a list of measured and predicted phases of these elements, in the same method. Most of those were relaxed by a learned potential and then loosely by DFT, which in a few left the potential's cell as it was.", "A label such as Na1 counts that element's sites, in the structure's order.", "The formation energy is relative to bcc Cs, bcc Na and solid I₂.", "Our list of phases has no other structure of this formula, so none was compared.", "The gap of a halide in r²SCAN+rVV10 is typically 25 to 35% too narrow, by our tests.", "With spin–orbit coupling a gap in r²SCAN+rVV10 is usually too narrow, so it needn't be nearer the real one than the gap without."], "values": {"formation_energy_eV_per_atom": -1.487, "energy_above_hull_meV_per_atom": 67, "cohesive_energy_eV_per_atom": 2.74, "band_gap_eV": 3.94, "gap_is_direct": true, "least_direct_gap_eV": 3.94, "density_g_per_cm3": 3.79, "volume_Å3_per_atom": 38.85, "magnetic_order": "none", "formation_energy_with_spin_orbit_eV_per_atom": -1.474, "band_gap_with_spin_orbit_eV": 3.65, "least_direct_gap_with_spin_orbit_eV": 3.65, "dimensions_of_bonding": 3, "is_polar": false, "nearest_neighbours_Å": {"Na–I": 3.15, "Cs–I": 3.62}, "neighbours": {"Cs": "6 I (2 at 3.62 and 4 at 3.63 Å) [CsI₆ octahedron, angles 81 to 99°]", "Na1": "6 I (4 at 3.15 and 2 at 3.16 Å) [NaI₆ octahedron, angles 84 to 96°]", "Na2": "6 I (4 at 3.39 and 2 at 3.41 Å) [NaI₆ octahedron, angles 82 to 98°]", "I1": "4 Na (2 at 3.15 and 2 at 3.41 Å) and 2 Cs at 3.63 Å", "I2": "5 Na (1 at 3.16 and 4 at 3.39 Å) and 1 Cs at 3.62 Å"}, "lowest_mixture_of_other_formulas": [{"formula": "NaI", "space_group": "Fm-3m", "share_of_atoms": 0.75, "formation_energy_eV_per_atom": -1.472, "structure_is_from": "the Materials Project"}, {"formula": "CsI", "space_group": "Pm-3m", "share_of_atoms": 0.25, "formation_energy_eV_per_atom": -1.802, "structure_is_from": "the Materials Project"}], "energy_above_that_mixture_meV_per_atom": 67}, "structure": {"cell": {"a": 9.747, "b": 13.562, "c": 4.702}, "sites": [["Cs", "2a", 0, 0, 0], ["Na", "2b", 0.5, 0, 0], ["Na", "4f", 0.25, 0.25, 0.5], ["I", "4h", 0.2842, 0, 0.5], ["I", "4i", 0, 0.2667, 0]], "relaxed_in": "r²SCAN+rVV10", "before_relaxation": {"source": "a calculated one from the Alexandria database", "space_group": "Cmmm", "cell": {"a": 9.842, "b": 13.841, "c": 4.833}, "sites": [["Cs", "2a", 0, 0, 0], ["Na", "2b", 0.5, 0, 0], ["Na", "4f", 0.25, 0.25, 0.5], ["I", "4h", 0.2834, 0, 0.5], ["I", "4i", 0, 0.2658, 0]]}}, "notes_on_the_results": {"notes": ["Through its 6 I, Na1 shares edges with 10 Na. Through its 6 I, Na2 shares edges with 8 Na, and corners with 6 Na (Na–I–Na 169 to 172°). That count leaves out Cs.", "The relaxed crystal is itself among the listed phases, one from Alexandria.", "No moments survive from a start with parallel spins.", "The band gap is direct, at Γ."], "on_the_method": {"known_error": "On compounds with a large volume per atom in our tests, it missed measured formation enthalpies by 0.06 eV per atom and volumes by 1.7% on average. Its competing phases and elements may have used any of our builds. Put on one zero, their energies agreed within 0.13 meV per atom in nine of ten, but about one magnetic run in fifty ended in another state."}}, "run_times": {"relaxation_and_ground_state": ["The learned potential PET-MAD, first guess at the structure, which DFT may not use (8 atoms): 10 s on 4 vCPUs (AMD EPYC).", "Our DFT code, r²SCAN+rVV10 single point, 2 runs (8 atoms): 8 s (24 k-points) and 16 s (32 k-points, spin-polarised) on 4 vCPUs (Intel Xeon).", "Our DFT code, r²SCAN+rVV10 relaxation (8 atoms, 32 k-points, 4 steps): 9 s on 4 vCPUs (Intel Xeon).", "Our DFT code, r²SCAN+rVV10 relaxation (8 atoms, 120 k-points, 2 steps): 14 s on 16 vCPUs (Intel Xeon).", "Our DFT code, r²SCAN+rVV10 single point with band energies (8 atoms, 32 k-points, bands at 64 k-points): 12 s on 16 vCPUs (Intel Xeon).", "Our DFT code, r²SCAN+rVV10 single point with band energies (8 atoms, 32 k-points, bands at 4 k-points): 6 s on 4 vCPUs (Intel Xeon).", "Our DFT code, r²SCAN+rVV10+SOC single point with band energies, 2 runs (8 atoms, 24 k-points): 12 s (bands at 10 k-points) and 12 s (with a search for the band edges over many further k-points) on 16 vCPUs (Intel Xeon).", "Together these used 17 vCPU-minutes."]}}